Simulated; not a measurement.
{"formula": "C5H7ClN2NiO4", "space_group": "Pna2_1", "property": "effective masses", "method": {"name": "r²SCAN+rVV10 without spin–orbit coupling or phonons, as the bare bands' conductivity masses, averaged over each edge's carriers at 300 K", "program": "The DFT code and BoltzTraP2 26.3.1"}, "notes": ["A carrier's mass is the harmonic mean over directions.", "The distance to the next band is the least at one k-point, among the states within 0.1 eV of the edge.", "The masses are averaged over magnetic domains.", "A density-of-states mass is that of one band with both spins which would hold as many carriers.", "The moments are held in their order, which a real crystal may have lost at 300 K. Another order, even of nearly the same energy, can halve or double a heavy mass.", "Coordinates of k are in the reciprocal axes of the conventional cell.", "The remaining notes are on the crystal's structure and ground state.", "Without a U, the gap in r²SCAN+rVV10 of a compound with moments on an open d shell can be several times too narrow.", "r²SCAN+rVV10 can choose the wrong magnetic order, or give one to a crystal that really has none."], "caution": "Some of these results are doubtful; see the notes after them.", "values": {"electron_mass_mₑ": 5.0, "electron_masses_by_direction_mₑ": {"along c": 3.0, "along b": 4.3, "along a": 31}, "electron_density_of_states_mass_mₑ": 4.2, "effective_density_of_conduction_states_at_300_K_per_cm3": 2.2e+20, "conduction_bottom_at": "Γ", "distance_to_the_next_conduction_band_of_its_spin_eV": 0.0, "distance_to_the_conduction_bottom_of_the_other_spin_eV": 0.03, "hole_mass_mₑ": 9.7, "hole_masses_by_direction_mₑ": {"along a": 6.7, "along b": 8.6, "along c": 23}, "hole_density_of_states_mass_mₑ": 5.5, "effective_density_of_valence_states_at_300_K_per_cm3": 3.3e+20, "valence_top_at": "near k = (0.03, 0.24, 0.18)", "distance_to_the_next_valence_band_of_its_spin_eV": 0.03, "distance_to_the_valence_top_of_the_other_spin_eV": 0.13}, "structure": {"cell": {"a": 10.628, "b": 11.567, "c": 6.827}, "sites": [["Ni", "4a", 0.2187, 0.1897, -0.0009], ["C", "4a", 0.0645, 0.8244, 0.4447], ["C", "4a", 0.1235, 0.3914, 0.7592], ["C", "4a", 0.1406, 0.4979, 0.6701], ["C", "4a", 0.1508, 0.9956, 0.256], ["C", "4a", 0.1682, 0.8895, 0.345], ["O", "4a", 0.0434, 0.1324, 0.9364], ["O", "4a", 0.0954, 0.731, 0.526], ["O", "4a", 0.0956, 0.7184, 1.0032], ["O", "4a", 0.2337, 0.5902, 0.2494], ["N", "4a", 0.2194, 0.3374, 0.8438], ["N", "4a", 0.2463, 0.0485, 0.1662], ["H", "4a", 0.0215, 0.7105, 0.9203], ["H", "4a", 0.033, 0.3489, 0.7605], ["H", "4a", 0.0597, 0.0371, 0.2548], ["H", "4a", 0.0639, 0.5436, 0.6002], ["H", "4a", 0.1612, 0.7512, 0.9197], ["H", "4a", 0.176, 0.6259, 0.1541], ["H", "4a", 0.214, 0.5081, 0.2587], ["Cl", "4a", 0.1679, 0.3132, 0.2809]], "relaxed_in": "r²SCAN+rVV10", "starting_structure": "a measured one from the Crystallography Open Database"}, "ground_state": {"method": "r²SCAN+rVV10", "program": "dft", "energy_above_hull_meV_per_atom": 172, "magnetic_order": "ferrimagnetic", "kind_of_order_is_decided_in_this_method": false}, "notes_on_the_results": {"notes": ["The valence band comes within 0.02 eV of its top at Γ too.", "The gap of these bands, 1.85 eV, is well under HSE06's, 3.40, but HSE06 can overstate the gaps of such compounds, so either may be the nearer.", "The remaining notes are on the crystal's structure and ground state.", "The magnetic order is undecided, since the lowest states are too close to rank with confidence.", "The gap depends on the order: in r²SCAN+rVV10 and on the same k-points, another state, with opposed spins and no net moment, has a gap that is 0.09 eV wider."], "on_the_method": {"known_error": "We have no test on magnets or on bands as narrow as its electrons' and holes', whose masses depend strongly on the functional, and whose real carriers often hop as small polarons."}}, "run_times": {"this_property": ["r²SCAN+rVV10 single point with band energies, 8 runs (80 atoms, 54 k-points, spin-polarised): from 1.8 min (bands at 1 k-point) to 6.8 min (bands at 268 k-points) on 16 vCPUs (AMD EPYC), summing to 39 min.", "BoltzTraP2, band interpolation and Boltzmann transport (80 atoms, 13 bands, 512 irreducible k-points): 5 s on 4 vCPUs (AMD EPYC).", "Together these used 10 vCPU-hours."]}}